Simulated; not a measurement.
{"formula": "La5PS4", "space_group": "I4/mmm", "property": "optical response and colour of a metal", "method": {"name": "r²SCAN+rVV10", "program": "dft", "known_error": "In our tests on 21 metals, its reflectance near 633 nm missed the measured one by 4 percentage points in the median, but by 19 to 28 in copper, TiN and AuAl₂, and in an earlier test by 38 in VN."}, "notes": ["The spectrum is that of independent particles, without local fields or spin–orbit coupling. The free electrons' damping isn't calculated, but taken as 0.1 eV. The transitions between bands are smeared by 0.1 eV, and their lifetimes, which would smooth peaks and dips, are left out.", "A reflectance is a flat surface's at normal incidence, and the colour is that of its mirror reflection in daylight. They and ε are means over polarisations. The film is free-standing and has that mean ε, and the sunlight is AM1.5G. The sphere is far smaller than the wavelength, and a value for a range is a mean over photon energy. The dip is the lowest clear local minimum from 390 to 750 nm, and its place is only rough.", "r²SCAN+rVV10 misplaces the f levels of La, so the transitions from or to them are unreliable.", "The lowest plasmon is taken as the first energy at which ε₁ rises through zero with an ε₂ under 2, or under 5 if that zero is sharp. The strongest peak of energy loss can lie far higher. Over 8 eV ε₁ often grazes zero, so the plasmon can be many eV wide, and another zero could have counted. Its energy hasn't been tested against measurement."], "values": {"unscreened_plasma_energy_of_free_electrons_eV": 4.9, "least_unscreened_plasma_energy_over_polarisations_eV": 4.49, "polarisation_of_plasmon_and_onset": "across c", "lowest_plasmon_eV": 11.54, "interband_onset_eV": null, "reflectance_percent": {"450 nm": 21, "550 nm": 14, "633 nm": 24, "650 nm": 29}, "permittivity_at_633_nm": {"ε1": -0.27, "ε2": 2.3}, "dip_in_reflectance": {"wavelength_nm": 560, "reflectance_percent": 13}, "interband_ε2": {"0.5 eV": 15, "0.75 eV": 3.7, "1 eV": 2.4, "1.25 eV": 1.5, "1.5 eV": 1.2, "2 eV": 2.0, "3 eV": 3.4, "5 eV": 4.9}, "plasmonic_quality_−ε1/ε2_at_633_nm": 0.12, "colour_CIELAB": {"L*": 47, "a*": 14, "b*": -9, "C*": 17}, "sunlight_absorbed_by_an_opaque_piece_percent": 46, "daylight_through_a_10_nm_film_percent": 76, "width_of_hyperbolic_range_eV": 0.0, "absorption_of_a_small_sphere_in_water_um2_per_um3": {"400 to 700 nm": 24, "700 to 1350 nm": 27}, "mean_interband_ε2_from_800_to_2500_nm": 3.4}, "structure": {"cell": {"a": 4.174, "c": 29.51}, "sites": [["La", "2a", 0, 0, 0], ["La", "4e", 0, 0, 0.2007], ["La", "4e", 0, 0, 0.4001], ["P", "2b", 0, 0, 0.5], ["S", "4e", 0, 0, 0.1008], ["S", "4e", 0, 0, 0.3]], "relaxed_in": "r²SCAN+rVV10", "starting_structure": "a calculated one from the Alexandria database"}, "ground_state": {"method": "r²SCAN+rVV10", "program": "dft", "energy_above_hull_meV_per_atom": 10, "magnetic_order": "none"}, "notes_on_the_results": {"notes": ["The free electrons' plasma energy is 4.90 eV (5.1 across c and 4.5 along c). The plasmon is given for light polarised across c, where the crystal conducts best. That polarisation's ε₁ first rises through zero at 1.98 eV, but with an ε₂ of 2.3 that is too damped to count as a plasmon. With such a loss a zero counts only if its width is under a fifth of its energy, and this one's width is 0.63 eV. The lowest zero that is sharp, or has little loss, is the plasmon at 11.54 eV.", "Up to 8 eV, the mean ε₂ of the transitions between bands has local peaks of 4.1 at 2.8 eV and 8.1 at 6.0 eV. For light polarised across c, the ε₂ of the transitions between bands is already over 1 at 0.3 eV, the lowest energy that is looked at, so no onset is given. A clear window, in which it stays under 1 just above the plasmon, is looked for only where the plasmon lies under 5 eV.", "At 633 nm, depending on the polarisation, it reflects 23% across c and 27% along c, a contrast of 4 points.", "Between 0.5 and 5 eV, a small sphere of it in water absorbs with its most prominent peak at 1.64 eV, where its cross-section for each volume is 92 μm² per μm³ and ε is −3.8 + 1.7i for the polarisation that absorbs most. The sphere's plasmon needs ε₁ near −3.5 and a small ε₂.", "From 7.29 eV to 7.39 eV, ε₁ is negative for one polarisation and positive for another. But to count as hyperbolic it has to be larger in size than ε₂ in both, and no such range is 0.05 eV wide. Within that stretch it comes nearest at 7.32 eV, where ε is −0.13 + 6.2i across c and 0.13 + 5.3i along c."]}, "run_times": {"this_property": ["r²SCAN+rVV10 single point with independent-particle optics (10 atoms, 256 k-points, 131 empty bands): 39 min on 4 vCPUs (AMD EPYC)."]}}